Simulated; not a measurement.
{"formula": "Ca3Ta3VN8", "space_group": "R-3m", "property": "plasma frequency and Fermi velocity", "method": {"name": "r²SCAN", "program": "The DFT code and BoltzTraP2 26.3.1", "known_error": "In our tests on 28 metals, its plasma frequencies missed the measured ones by 13% in the median and were mostly too high, most of all in the magnets Fe and FeSn, at 1.7 and 2.6 times the measured."}, "notes": ["BoltzTraP2 interpolated the bands from 319 irreducible k-points. The sums over the Fermi surface are at 300 K, without spin–orbit coupling, averaged over magnetic domains. The plasma frequency is Drude's, unscreened. All electrons are taken to have one mean free path λ, which isn't calculated. Correlations that make electrons heavier are left out.", "These are the figures of the magnetic order that is given, and can change much with that order.", "The remaining notes are on the crystal's structure and ground state.", "r²SCAN can give a metal moments that are too large, or that the real one lacks, and can choose the wrong order."], "caution": "The crystal's structure or ground state is in some doubt; see the notes after the results.", "structure": {"cell": {"a": 6.206, "c": 16.7}, "sites": [["Ca", "9d", 0.5, 0, 0.5], ["Ta", "9e", 0.5, 0, 0], ["V", "3a", 0, 0, 0], ["N", "6c", 0, 0, 0.2622], ["N", "18h", 0.166, 0.834, 0.0656]], "relaxed_in": "r²SCAN", "starting_structure": "a calculated one from the Alexandria database"}, "values": {"plasma_frequency_eV": 2.42, "rms_fermi_velocity_1e5_m_per_s": 3.04, "resistivity_times_mean_free_path_1e-16_ohm_m2": 30.8, "lowest_plasma_frequency_eV": 2.13, "highest_plasma_frequency_eV": 2.55, "resistivity_times_mean_free_path_along_best_axis_1e-16_ohm_m2": 27.2, "resistivity_times_mean_free_path_along_worst_axis_1e-16_ohm_m2": 42.2, "spin_polarisation_of_current_percent": -34}, "ground_state": {"method": "r²SCAN", "program": "dft", "energy_above_hull_meV_per_atom": 81, "magnetic_order": "ferromagnetic", "kind_of_order_is_decided_in_this_method": false}, "notes_on_the_results": {"notes": ["The plasma frequency is 2.55 eV in the ab plane and 2.13 along c, with a root mean square of 2.42.", "The resistivity times λ is 27.2 × 10⁻¹⁶ Ω m² in the ab plane and 42.2 along c, with a harmonic mean of 30.8.", "The mean plasma frequency is 1.39 eV for the majority spin and 1.98 eV for the minority spin, which add in squares. In these sums the two spins have 0.23 and 0.07 states per eV and atom, with root-mean-square velocities of 1.98 and 5.27 × 10⁵ m/s. With one relaxation time, the current's spin polarisation is 34%, in favour of the minority spin.", "The remaining notes are on the crystal's structure and ground state.", "The magnetic order is undecided, since the lowest states are too close to rank with confidence.", "A distortion to a lower symmetry shifts atoms by up to 0.02 Å, which is averaged out in the structure that is given.", "Without a U, r²SCAN may turn an insulating nitride with moments into a metal: in our tests HSE06 opened a gap of over 0.3 eV in 12 of 40 such metals."]}, "run_times": {"this_property": ["r²SCAN single point with band energies, 3 runs (15 atoms, 8×8×8 k-mesh, spin-polarised): from 35 s (bands at 114 k-points) to 67 s (bands at 319 k-points) on 16 vCPUs (AMD EPYC), summing to 2.6 min.", "BoltzTraP2, band interpolation and Boltzmann transport, 2 runs (15 atoms, 8 bands): 5 s (114 irreducible k-points) and 5 s (319 irreducible k-points) on 4 vCPUs (AMD EPYC).", "Together these used 43 vCPU-minutes."]}}